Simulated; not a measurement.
{"formula": "La2PtSi3", "space_group": "Fmmm", "property": "relaxed structure and formation energy", "method": {"name": "r²SCAN", "program": "dft", "known_error": "On alloys and other crystals with few anions or none in our tests, it missed measured formation enthalpies by 0.05 eV per atom and volumes by 1.5% on average. Its competing phases and elements may have used one too. Put on one zero, their energies agreed within 0.13 meV per atom in nine of ten, but about one magnetic run in fifty ended in another state."}, "notes": ["A learned potential took the relaxation's first steps, and DFT finished it. No distortion of lower symmetry was looked for, except any that an order of spins or orbitals brings, so the crystal may be unstable against one.", "The values with spin–orbit coupling rest on a further run, with no atom moved. All the others leave it out.", "The hull is built from a list of measured and predicted phases of these elements, in the same method. Most of those were relaxed by a learned potential and then loosely by DFT, which in a few left the potential's cell as it was.", "In our tests the cohesive energies of 22 transition metals missed by 0.4 eV per atom on average, and a compound carries its elements' errors in proportion.", "The states at the Fermi level are averaged over about 0.1 eV.", "A label such as La1 counts that element's sites, in the structure's order.", "The formation energy is relative to double hcp La, fcc Pt and diamond Si."], "structure": {"cell": {"a": 8.283, "b": 8.917, "c": 14.325}, "sites": [["La", "8f", 0.25, 0.25, 0.25], ["La", "8h", 0, 0.2468, 0], ["Pt", "8i", 0, 0, 0.333], ["Si", "8i", 0, 0, 0.166], ["Si", "16n", 0.2496, 0, 0.0831]], "relaxed_in": "r²SCAN", "before_relaxation": {"source": "a calculated one from the Alexandria database", "space_group": "Fmmm", "cell": {"a": 8.308, "b": 8.841, "c": 14.361}, "sites": [["La", "8f", 0.25, 0.25, 0.25], ["La", "8h", 0, 0.2467, 0], ["Pt", "8i", 0, 0, 0.3329], ["Si", "8i", 0, 0, 0.1655], ["Si", "16n", 0.2489, 0, 0.083]]}}, "values": {"formation_energy_eV_per_atom": -1.099, "energy_above_hull_meV_per_atom": 0, "cohesive_energy_eV_per_atom": 5.69, "band_gap_eV": 0.0, "states_at_fermi_level_per_eV_per_atom": 0.62, "unenhanced_sommerfeld_coefficient_mJ_per_K2_per_mol_of_atoms": 1.45, "density_g_per_cm3": 7.0, "volume_Å3_per_atom": 22.04, "magnetic_order": "none", "formation_energy_with_spin_orbit_eV_per_atom": -1.094, "band_gap_with_spin_orbit_eV": 0.0, "states_at_fermi_level_with_spin_orbit_per_eV_per_atom": 0.61, "dimensions_of_bonding": 3, "is_polar": false, "nearest_neighbours_Å": {"Si–Si": 2.38, "Pt–Si": 2.39, "La–Si": 3.24, "La–Pt": 3.27}, "neighbours": {"La1": "4 Pt at 3.27 Å and 8 Si at 3.27 Å", "La2": "10 Si (2 at 3.24, 4 at 3.25 and 4 at 3.29 Å) and 2 Pt at 3.29 Å", "Pt": "3 Si (1 at 2.39 and 2 at 2.40 Å) and 6 La (4 at 3.27 and 2 at 3.29 Å)", "Si1": "2 Si at 2.38 Å, 1 Pt at 2.39 Å and 6 La (2 at 3.24 and 4 at 3.27 Å)", "Si2": "2 Si at 2.38 Å, 1 Pt at 2.40 Å and 6 La (2 at 3.25, 2 at 3.27 and 2 at 3.29 Å)"}, "lowest_mixture_of_other_formulas": [{"formula": "La3Pt2Si4", "space_group": "C2/m", "share_of_atoms": 0.682, "formation_energy_eV_per_atom": -1.132, "structure_is_from": "Alexandria"}, {"formula": "La6Si11", "space_group": "P2_1/c", "share_of_atoms": 0.258, "formation_energy_eV_per_atom": -0.733, "structure_is_by_analogy": true}, {"formula": "LaPtSi2", "space_group": "Cmcm", "share_of_atoms": 0.061, "formation_energy_eV_per_atom": -1.101, "structure_is_from": "the Materials Project"}], "energy_above_that_mixture_meV_per_atom": -72}, "notes_on_the_results": {"notes": ["Another structure of this formula, one from our own calculations in space group P6/mmm, lies 3 meV per atom below the crystal, which counts as a tie, and has nearly the same volume.", "The relaxed crystal is itself among the listed phases, one from Alexandria.", "No lower state came from starting with parallel or opposed spins."]}, "run_times": {"relaxation_and_ground_state": ["The learned potential PET-MAD, first guess at the structure, which DFT may not use (12 atoms): 13 s on 4 vCPUs (AMD EPYC).", "r²SCAN single point, 7 runs (12 atoms): from 14 s (144 k-points, light settings) to 31 s (147 k-points, spin-polarised, light settings) on 4 vCPUs (AMD EPYC), summing to 2.6 min.", "r²SCAN single point, 5 runs: from 16 s (12 atoms, 360 k-points) to 28 s (24 atoms, 72 k-points, spin-polarised, light settings) on 16 vCPUs (AMD EPYC), summing to 96 s.", "r²SCAN relaxation (12 atoms, 147 k-points, 5 steps): 14 s on 16 vCPUs (AMD EPYC).", "r²SCAN single point with band energies (12 atoms, 192 k-points, bands at 160 k-points): 20 s on 16 vCPUs (AMD EPYC).", "r²SCAN single point with density of states (12 atoms, 75 k-points, 600-point k-mesh for the density of states): 10 s on 16 vCPUs (AMD EPYC).", "r²SCAN+SOC single point with density of states (12 atoms, 75 k-points, 600-point k-mesh for the density of states): 45 s on 16 vCPUs (AMD EPYC).", "Together these used 61 vCPU-minutes."]}}